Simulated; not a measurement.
{"formula": "V3Cr2Pd", "space_group": "P4/mmm", "property": "magnetic ordering temperature, exchange couplings and magnons", "method": {"name": "r²SCAN linear response, with a classical Monte Carlo", "program": "The DFT code and UppASD 6.0.2"}, "notes": ["The spins are turned slightly, with all the electrons free to relax, and the energy is mapped on E = −Σ J e·e over pairs of unit vectors, so a positive J favours parallel spins.", "The Curie–Weiss temperature is much rougher than an ordering temperature, and can have the wrong sign where couplings compete.", "A coupling's neighbours are the number of such pairs that an atom of its first site has, on average.", "An element's sites are numbered as they come in the structure.", "The remaining notes are on the crystal's structure and ground state.", "r²SCAN puts the magnetic metals Cr, Fe and Co too low in energy beside many of their compounds, so one that has been made can seem unstable, most of all where that element is among its competing phases.", "r²SCAN can give a metal moments that are too large, or that the real one lacks, and can choose the wrong order."], "caution": "Some of these results are doubtful; see the notes after them.", "values": {"curie_temperature_K": 1390, "mean_field_temperature_K": 2140, "curie_weiss_temperature_K": -3710, "model_keeps_the_order": true, "magnon_bandwidth_meV": 807, "spin_wave_stiffness_meV_Å2": 4330, "exchange_stiffness_pJ_per_m": 23, "mean_spins_with_what_they_induce_μB": {"V1": 1.35, "V2": 1.6, "Cr": 1.75}, "chief_couplings": [{"pair": "V2–Cr", "distance_Å": 2.52, "neighbours": 4, "spins": "opposed", "J_meV": -110.4}, {"pair": "V1–Cr", "distance_Å": 2.57, "neighbours": 8, "spins": "opposed", "J_meV": -100.7}, {"pair": "V1–V2", "distance_Å": 2.86, "neighbours": 2, "spins": "parallel", "J_meV": -55.5}, {"pair": "Cr–Cr", "distance_Å": 2.95, "neighbours": 1, "spins": "parallel", "J_meV": -13.2}, {"pair": "Cr–Cr", "distance_Å": 2.98, "neighbours": 4, "spins": "parallel", "J_meV": -20.1}, {"pair": "V1–V1", "distance_Å": 2.98, "neighbours": 4, "spins": "parallel", "J_meV": -29.6}, {"pair": "V2–V2", "distance_Å": 2.98, "neighbours": 4, "spins": "parallel", "J_meV": -29.7}, {"pair": "V2–V2", "distance_Å": 3.35, "neighbours": 1, "spins": "parallel", "J_meV": 38.7}, {"pair": "V2–V2", "distance_Å": 5.38, "neighbours": 4, "spins": "parallel", "J_meV": 10.4}]}, "structure": {"cell": {"a": 2.977, "c": 9.059}, "sites": [["V", "1a", 0, 0, 0], ["V", "2g", 0, 0, 0.3153], ["Cr", "2h", 0.5, 0.5, 0.1629], ["Pd", "1d", 0.5, 0.5, 0.5]], "relaxed_in": "r²SCAN", "starting_structure": "a calculated one from the Alexandria database"}, "ground_state": {"method": "r²SCAN", "program": "dft", "energy_above_hull_meV_per_atom": 54, "magnetic_order": "ferrimagnetic"}, "notes_on_the_results": {"notes": ["In this calculation it is a metal. The moment on Pd (0.18 μB) counts as induced, and not as a spin. Induced moments are by Hirshfeld's partitioning.", "All of one atom's couplings add up to: V1 +526, V2 +340, Cr +704 meV. In such a sum each counts as positive where it favours this order. The model fades them out between 12 and 24 Å, and each sum is of the faded ones, though the chief couplings are given whole. In the model, parallel spins lie 749 meV per spin above this order, with the structure held.", "In the model this order is stable against every small turn, so no spiral, canting or other order lies lower.", "Couplings that oppose this order cancel 38% of those that favour it. The Monte Carlo's figure is sensitive to errors in that share. In a ferrimagnet the Curie–Weiss temperature describes only the susceptibility far above the transition, and says little about the transition itself.", "The magnons are from linear spin-wave theory without anisotropy. The higher magnons would be broadened by the electrons' spin flips.", "The response is on a k-mesh of 1,152 points, with a smearing of 0.1 eV.", "A metal's distant couplings converge slowly. In our test on 142 metals of up to 16 atoms, by the force theorem, a k-mesh 1.5 times as fine, with the couplings faded out by 36 Å, changed the mean-field temperature by a median 1%. It changed those stiffnesses and magnon speeds that we would give as values by a median 3%, and one in ten by over 14%, and it reversed the order's stability against small turns in 9 of the metals."]}, "run_times": {"this_property": ["r²SCAN single point (6 atoms, 243 k-points, spin-polarised, light settings): 8 s on 4 vCPUs (AMD EPYC).", "r²SCAN single point with exchange couplings (6 atoms, 1,152 k-points, spin-polarised): 22 min on 4 vCPUs (Intel Xeon).", "UppASD, classical Heisenberg Monte Carlo temperature scan with the model's ground state and spin waves (5 spins and 8,989 couplings per cell, supercells of some thousands of spins): 15 min on 4 vCPUs (Intel Xeon).", "Together these used 2.4 vCPU-hours."]}}